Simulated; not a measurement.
{"formula": "K2CdZn2Te4", "space_group": "C2/m", "property": "Bader charges", "method": {"name": "r²SCAN+rVV10, with Bader's analysis of the density", "program": "our DFT code", "known_error": "In our tests on over 100 crystals, our DFT code's and VASP's mean charges of an element differed by 0.01 e in the median, and by about 0.3 e at most, in perchlorates, where our DFT code's match a calculation with all the electrons."}, "notes": ["A Bader charge is not an oxidation state: in a salt it's usually smaller, and in an alloy it also counts how the atoms share the space.", "Our own script averages the atoms' charges, and gives any maximum of the density on a bond between two like atoms of a non-metal or metalloid to those atoms.", "The values leave out spin–orbit coupling.", "The remaining notes are on the crystal's structure and ground state.", "The gap in r²SCAN+rVV10 is typically 20 to 30% too narrow, by our tests."], "structure": {"cell": {"a": 16.901, "b": 4.277, "c": 8.184, "beta": 109.52}, "sites": [["K", "4i", 0.1246, 0, 0.5435], ["Cd", "2a", 0, 0, 0], ["Zn", "4i", 0.3261, 0, 0.0183], ["Te", "4i", 0.2114, 0, 0.1922], ["Te", "4i", 0.48, 0, 0.2323]], "relaxed_in": "r²SCAN+rVV10", "starting_structure": "a calculated one from the Alexandria database"}, "values": {"mean_charges_e": {"K": 0.81, "Cd": 0.71, "Zn": 0.59, "Te": -0.88}, "mean_basin_volumes_Å3": {"K": 22.8, "Cd": 20.3, "Zn": 16.1, "Te": 45.2}}, "ground_state": {"method": "r²SCAN+rVV10", "program": "our DFT code", "energy_above_hull_meV_per_atom": 31, "magnetic_order": "none"}, "run_times": {"this_property": ["Our DFT code, r²SCAN+rVV10 single point with Bader charges (9 atoms, 160 k-points): 20 s on 16 vCPUs (Intel Xeon)."]}}